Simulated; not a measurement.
{"formula": "Hg2RhF8", "space_group": "P-1", "property": "Bader charges", "method": {"name": "r²SCAN, with Bader's analysis of the density", "program": "our DFT code", "known_error": "In our tests on over 100 crystals, our DFT code's and VASP's mean charges of an element differed by 0.01 e in the median, and by about 0.3 e at most, in perchlorates, where our DFT code's match a calculation with all the electrons."}, "notes": ["Sites are numbered by element in the order of the structure's list, and are given only where an element's atoms differ by 0.05 e or more.", "A Bader charge is not an oxidation state: in a salt it's usually smaller, and in an alloy it also counts how the atoms share the space.", "Our own script averages the atoms' charges, and gives any maximum of the density on a bond between two like atoms of a non-metal or metalloid to those atoms.", "The values leave out spin–orbit coupling.", "The remaining notes are on the crystal's structure and ground state.", "The magnetic orders were compared without spin–orbit coupling, which is strong on Rh, and can change which is lowest.", "r²SCAN can choose the wrong magnetic order, or give one to a crystal that really has none."], "caution": "The crystal's structure or ground state is in some doubt; see the notes after the results.", "values": {"mean_charges_e": {"Hg": 1.41, "Rh": 2.04, "F": -0.61}, "charges_of_unlike_sites_e": {"F1": -0.67, "F2": -0.61, "F3": -0.57, "F4": -0.59}, "mean_basin_volumes_Å3": {"Hg": 17.1, "Rh": 10.5, "F": 13.5}}, "structure": {"cell": {"a": 4.597, "b": 5.914, "c": 6.136, "alpha": 76.16, "beta": 72.96, "gamma": 76.63}, "sites": [["Hg", "2i", 0.3612, 0.3503, 0.3337], ["Rh", "1a", 0, 0, 0], ["F", "2i", 0.1922, 0.608, 0.575], ["F", "2i", 0.2453, 0.6805, 0.0271], ["F", "2i", 0.2546, 0.1114, 0.1269], ["F", "2i", 0.2658, 0.0543, 0.696]], "relaxed_in": "r²SCAN", "starting_structure": "a calculated one from the Alexandria database"}, "ground_state": {"method": "r²SCAN", "program": "our DFT code", "energy_above_hull_meV_per_atom": 0, "magnetic_order": "ferromagnetic", "kind_of_order_is_decided_in_this_method": false}, "notes_on_the_results": {"notes": ["The remaining notes are on the crystal's structure and ground state.", "The crystal's relaxation began in space group C2/m with 11 atoms in the primitive cell, and didn't keep that symmetry.", "The magnetic order is undecided, since the lowest states are too close to rank with confidence.", "The gap depends on the order: in r²SCAN and on the same k-points, another state, with opposed spins and no net moment, has a gap that is 0.07 eV wider.", "Without a U, the gap in r²SCAN of a compound with moments on an open d shell can be several times too narrow."]}, "run_times": {"this_property": ["Our DFT code, r²SCAN single point with Bader charges (22 atoms, 128 k-points, spin-polarised): 40 s on 16 vCPUs (AMD EPYC)."]}}